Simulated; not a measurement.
{"formula": "CoNi12Ge3", "space_group": "P4/mmm", "property": "electric field gradients and quadrupole couplings", "method": {"name": "r²SCAN", "program": "our DFT code", "known_error": "In our tests on 74 crystals, none a known magnet or with a U, 83 quadrupole couplings lay typically 10% from the measured ones, but small ones can be far off, and in four salts with nearly degenerate d orbitals Fe's Mössbauer splittings were mostly 1.6 to 3 times too large."}, "notes": ["The gradients are for atoms at rest. Vzz is the tensor's principal value of largest size. A coupling is the size of eQVzz/h, for the isotope's tabulated quadrupole moment Q (Stone, IAEA, INDC(NDS)-0833, 2021). A site's number counts its element's sites in the structure's order.", "The gradients are those of the magnetic state, whose order, uneven filling of the orbitals or slight distortion can give a site a gradient or an asymmetry that the structure's symmetry forbids. Where it makes a site's atoms differ, the largest is given. An NQR line leaves out the hyperfine field of that order, which would split it.", "The remaining notes are on the crystal's structure and ground state.", "r²SCAN puts the magnetic metals Cr, Fe and Co too low in energy beside many of their compounds, so one that has been made can seem unstable, most of all where that element is among its competing phases.", "r²SCAN can give a metal moments that are too large, or that the real one lacks, and can choose the wrong order."], "caution": "Some of these results are doubtful; see the notes after them.", "structure": {"cell": {"a": 3.523, "c": 14.105}, "sites": [["Co", "1a", 0, 0, 0], ["Ni", "1c", 0.5, 0.5, 0], ["Ni", "1d", 0.5, 0.5, 0.5], ["Ni", "2h", 0.5, 0.5, 0.2492], ["Ni", "4i", 0, 0.5, 0.1224], ["Ni", "4i", 0, 0.5, 0.3743], ["Ge", "1b", 0, 0, 0.5], ["Ge", "2g", 0, 0, 0.2489]], "relaxed_in": "r²SCAN", "starting_structure": "a calculated one from the Alexandria database"}, "values": {"sites": {"Co": {"Vzz_1e21_V_per_m2": -5.4, "asymmetry": 0.0, "Vzz_axis": "along c", "isotope": "59Co", "quadrupole_coupling_size_MHz": 54.8, "highest_NQR_line_MHz": 11.8}, "Ni1": {"Vzz_1e21_V_per_m2": -0.79, "asymmetry": 0.0, "isotope": "61Ni", "quadrupole_coupling_size_MHz": 3.09, "highest_NQR_line_MHz": 1.55}, "Ni2": {"Vzz_1e21_V_per_m2": -4.9, "asymmetry": 0.0, "isotope": "61Ni", "quadrupole_coupling_size_MHz": 19.2, "highest_NQR_line_MHz": 9.6}, "Ni3": {"Vzz_1e21_V_per_m2": -4.26, "asymmetry": 0.0, "isotope": "61Ni", "quadrupole_coupling_size_MHz": 16.7, "highest_NQR_line_MHz": 8.34}, "Ni4": {"Vzz_1e21_V_per_m2": -1.48, "asymmetry": 0.34, "isotope": "61Ni", "quadrupole_coupling_size_MHz": 5.8, "highest_NQR_line_MHz": 2.95}, "Ni5": {"Vzz_1e21_V_per_m2": -4.92, "asymmetry": 0.09, "isotope": "61Ni", "quadrupole_coupling_size_MHz": 19.3, "highest_NQR_line_MHz": 9.64}, "Ge1": {"Vzz_1e21_V_per_m2": 0.24, "asymmetry": 0.0, "isotope": "73Ge", "quadrupole_coupling_size_MHz": 1.12, "highest_NQR_line_MHz": 0.187}, "Ge2": {"Vzz_1e21_V_per_m2": 0.34, "asymmetry": 0.0, "isotope": "73Ge", "quadrupole_coupling_size_MHz": 1.62, "highest_NQR_line_MHz": 0.271}}}, "ground_state": {"method": "r²SCAN", "program": "our DFT code", "energy_above_hull_meV_per_atom": 16, "magnetic_order": "ferromagnetic", "kind_of_order_is_decided_in_this_method": false}, "notes_on_the_results": {"notes": ["By Löwdin's projections, Co's d orbitals hold 7.65 electrons, and dxy + dx²−y² − (dxz + dyz)/2 − dz² is −0.19, with z along the axis of Vzz. These counts move charge from anions to cations, so they compare only between sites with like neighbours, and to about 0.03 electron. A positive imbalance makes Vzz more positive, but uneven p orbitals, which aren't counted, often outweigh it.", "The gradient at Ni1, Ni2, Ni3, Ni4 and Ni5 is less sure than the known error says. In our repeats of gradients over 0.3 × 10²¹ V/m² that passed our other checks, our DFT code's and VASP's sizes differed by over a quarter at 17 of 48 sites of Ni and 12 of 44 of Ir, against 4% of all others.", "At Ni1, Ni2, Ni3, Ni4, Ni5, Ge1 and Ge2, a coarser mesh of k-points may change the gradient by up to a quarter, or by 0.04 × 10²¹ V/m² where it is small.", "The remaining notes are on the crystal's structure and ground state.", "The magnetic order is undecided, since the lowest states are too close to rank with confidence."]}, "run_times": {"this_property": ["Our DFT code, r²SCAN single point with electric field gradients, 2 runs (16 atoms, spin-polarised): 58 s (512 k-points) and 69 s (1,014 k-points) on 16 vCPUs (AMD EPYC).", "Our DFT code, r²SCAN single point (16 atoms, 1,568 k-points, spin-polarised): 2.3 min on 16 vCPUs (AMD EPYC).", "Together these used 70 vCPU-minutes."]}}